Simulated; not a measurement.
{"formula": "LaCo2Ni", "space_group": "R3m", "property": "altermagnetism and spin splitting", "method": {"name": "r²SCAN", "program": "dft", "known_error": "Its classing of a given order agreed with a second analysis for all 137 antiferromagnets in our tests, so it is as sure as the calculated order and structure."}, "notes": ["The remaining notes are on the crystal's structure and ground state.", "r²SCAN puts the magnetic metals Cr, Fe and Co too low in energy beside many of their compounds, so one that has been made can seem unstable, most of all where that element is among its competing phases.", "r²SCAN can give a metal moments that are too large, or that the real one lacks, and can choose the wrong order."], "structure": {"cell": {"a": 4.066, "c": 14.774}, "sites": [["La", "3a", 0, 0, 0], ["Co", "3a", 0, 0, 0.1877], ["Co", "3a", 0, 0, 0.502], ["Ni", "3a", 0, 0, 0.8079]], "relaxed_in": "r²SCAN", "starting_structure": "a calculated one from the Alexandria database"}, "values": {"is_altermagnet": false, "largest_spin_moment_within_a_sphere_μB": 1.86}, "ground_state": {"method": "r²SCAN", "program": "dft", "energy_above_hull_meV_per_atom": 62, "magnetic_order": "antiferromagnetic"}, "notes_on_the_results": {"notes": ["In the calculated order, spins are parallel out to 4.07 Å, and opposed in all of the Co1–Co2 pairs at 4.64 Å and in none at 4.70 Å. An element's sites are numbered as they come in the structure. The real crystal's pattern can be another.", "It isn't an altermagnet, since a translation takes one spin's atoms to the other's, which makes the two spins' bands the same at every k-point. None of the orders that were searched is one."]}}